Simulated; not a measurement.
{"formula": "RbOH·H2O", "space_group": "Cmc2_1", "property": "Seebeck coefficient against doping and temperature", "of": {"carriers": "electrons"}, "method": {"name": "Boltzmann equation at a constant relaxation time, on HSE06's bands with spin–orbit coupling, as our own script fitted them to its levels and r²SCAN's", "program": "The DFT code and BoltzTraP2 26.3.1", "known_error": "In our only tests with gaps over 1 eV in r²SCAN, on three oxides and TiCoSb, whose gaps reach 2.2 eV, it fell short of all 14 measured coefficients, typically by a third."}, "notes": ["BoltzTraP2 interpolated the bands from 114 k-points that symmetry leaves distinct, and misses further points near the edges by about 3 meV.", "Each mass is that of one parabolic band with as many electrons and the same conductivity or Seebeck coefficient.", "The values without an axis are for grains of all orientations side by side.", "While one sign of carrier conducts, the coefficient depends on how the relaxation time changes with energy, and not on its length. The second set of values has scattering in proportion to the density of states, which in doped crystals missed measurements by more, nearly always falling short, and sometimes had the wrong sign.", "The highest power factor is sought among the dopings of 10¹⁷ to 10²¹ per cm³ that give the coefficient the carriers' own sign, and leave the Fermi level within 0.5 eV of the gap.", "Doping only moves the Fermi level in the static crystal's bands, which is crude at 10²¹ per cm³. Phonon drag and polarons are left out, and whether the crystal can be so doped or so heated isn't calculated.", "The remaining notes are on the crystal's structure and ground state.", "The gap in r²SCAN is typically 20 to 30% too narrow, by our tests."], "caution": "Some of these results are doubtful; see the notes after them.", "values": {"net_doping_per_cm3": [1e+18, 1e+19, 1e+20, 1e+21], "seebeck_coefficient_microvolt_per_K": {"300 K": [-390, -201, -62, null], "600 K": [-480, -285, -114, null], "900 K": [-533, -337, -155, null]}, "seebeck_coefficient_with_scattering_by_density_of_states_microvolt_per_K": {"300 K": [-341, -159, -40, null], "600 K": [-432, -239, -80, null], "900 K": [-485, -289, -114, null]}, "seebeck_coefficient_by_axis_microvolt_per_K": {"a": {"300 K": [-390, -200, -62, null], "600 K": [-480, -285, -114, null], "900 K": [-533, -336, -154, null]}, "b": {"300 K": [-390, -200, -62, null], "600 K": [-480, -285, -114, null], "900 K": [-533, -336, -154, null]}, "c": {"300 K": [-390, -201, -62, null], "600 K": [-481, -286, -115, null], "900 K": [-534, -338, -156, null]}}, "conductivity_over_relaxation_time_1e18_per_ohm_m_s": {"300 K": [0.062, 0.62, 6.0, null], "600 K": [0.061, 0.61, 5.9, null], "900 K": [0.06, 0.59, 5.8, null]}, "conductivity_over_relaxation_time_by_axis_1e18_per_ohm_m_s": {"a": {"300 K": [0.061, 0.61, 5.9, null], "600 K": [0.06, 0.6, 5.8, null], "900 K": [0.059, 0.58, 5.7, null]}, "b": {"300 K": [0.061, 0.61, 5.9, null], "600 K": [0.06, 0.6, 5.8, null], "900 K": [0.059, 0.58, 5.7, null]}, "c": {"300 K": [0.064, 0.64, 6.2, null], "600 K": [0.063, 0.63, 6.1, null], "900 K": [0.062, 0.61, 6.0, null]}}, "fermi_level_above_the_conduction_band_bottom_eV": {"300 K": [-0.05, 0.02, 0.17, null], "600 K": [-0.16, -0.03, 0.16, null], "900 K": [-0.29, -0.1, 0.13, null]}, "conductivity_mass_in_electron_masses": {"300 K": [0.45, 0.46, 0.47, null], "600 K": [0.46, 0.46, 0.48, null], "900 K": [0.47, 0.47, 0.48, null]}, "seebeck_mass_in_electron_masses": {"300 K": [0.45, 0.45, 0.45, null], "600 K": [0.45, 0.45, 0.46, null], "900 K": [0.45, 0.45, 0.46, null]}, "highest_power_factor_over_relaxation_time_1e10_W_per_m_K2_s": {"300 K": 2.8, "600 K": 7.8, "900 K": 14}, "doping_at_that_power_factor_per_cm3": {"300 K": 3e+19, "600 K": 8e+19, "900 K": 1e+20}, "seebeck_coefficient_at_that_power_factor_microvolt_per_K": {"300 K": -130, "600 K": -131, "900 K": -134}, "gap_of_these_bands_eV": 6.14}, "structure": {"cell": {"a": 4.225, "b": 10.909, "c": 5.973}, "sites": [["Rb", "4a", 0, 0.1526, 0], ["O", "4a", 0, 0.1592, 0.4905], ["O", "4a", 0, 0.4666, 0.1015], ["H", "4a", 0, 0.4892, 0.2582], ["H", "8b", 0.1914, 0.1088, 0.5355]], "relaxed_in": "r²SCAN", "starting_structure": "a calculated one from the Materials Project"}, "ground_state": {"method": "r²SCAN", "program": "dft", "energy_above_hull_meV_per_atom": 0, "magnetic_order": "none"}, "notes_on_the_results": {"notes": ["The bands are r²SCAN's, corrected by a fit to HSE06's own levels at 65 k-points. Near the edges the fit misses a point that is left out of it by about 4 meV, on average.", "The bands have a gap of 6.14 eV, against a gap of 5.06 eV in r²SCAN with spin–orbit coupling.", "Within 0.3 eV of their bottom, the conduction bands have minima at Γ (one valley).", "A null Seebeck coefficient at one doping is where the Fermi level would lie over 0.5 eV beyond the gap, which wasn't calculated."]}, "run_times": {"this_property": ["r²SCAN+SOC single point with band energies, 5 runs (12 atoms, 80 k-points): from 5 s (bands at 4 k-points) to 11 s (bands at 67 k-points) on 16 vCPUs (AMD EPYC), summing to 38 s.", "Gaussian-process model of a hybrid's correction to the bands, 3 runs: 1 to 3 s each on 4 vCPUs (AMD EPYC), summing to 6 s.", "HSE06+SOC single point with band energies, 2 runs (12 atoms, 48 k-points, light settings): 62 s (bands at 20 k-points) and 63 s (bands at 28 k-points) on 16 vCPUs (AMD EPYC).", "BoltzTraP2, band interpolation and Boltzmann transport (12 atoms, 14 bands, 114 irreducible k-points): 6 s on 4 vCPUs (AMD EPYC).", "BoltzTraP2, band interpolation and search for valleys (12 atoms, 14 bands, 114 irreducible k-points): 4 s on 4 vCPUs (AMD EPYC).", "Together these used 45 vCPU-minutes."]}}